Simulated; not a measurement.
{"material": "amorphous Sc₀.₅Ti₀.₅O₁.₀₇N₀.₄₆ on In₂AsP", "family": "amorphous insulators on silicon, germanium and other cubic channels", "design": {"channel": "In2AsP", "host": "Ti", "guest": "Sc", "share": 0.5, "nitrogen": 0.3}, "what": "one periodic stack of amorphous Sc₀.₅Ti₀.₅O₁.₀₇N₀.₄₆ and In₂AsP(001), with two interfaces", "formula": "In48Sc31Ti31As20N31O74P20", "method": "A stack is periodic, with two abrupt interfaces on In₂AsP(001), and has no native oxide, interlayer, hydrogen or fixed charge. Both of the channel's faces end in In. The insulator has just enough extra anions to take the electrons of the faces' cut bonds. The channel is an unstrained, ordered cell of eight atoms, and not a random alloy. The insulator was melted and quenched between the faces by the learned potential PET-MAD, with every mass set to 25 u, under restraints that keep the channel whole, its back bonds free of anions, the anions apart and the film unpolarised. Then r²SCAN relaxed it for up to about eight steps at one k-point, with the channel's inner planes held, and lined up the two sides by the potentials at their atoms. The insulator's edges are medians over 6 cells of the glass alone, which PET-MAD quenched and r²SCAN relaxed. They are from PBE0 with 1/ε∞ of exact exchange, in one snapshot of PET-MAD's zero-point and 300 K vibrations. The channel's edges are HSE06's at r²SCAN's lattice, with the valence edge raised as spin–orbit coupling raises r²SCAN's. The code is our DFT code, but for the channel's lattice and spin–orbit shift and the glass's ε∞, which are VASP's.", "check_against_measurements": {"summary": "This method failed its check, against internal photoemission from one group on 12 channels and photoemission from seven groups on silicon. Between channels, a change in the insulator's conduction edge over the channel's valence edge was 0.68 eV off (root mean square), where 0.5 was allowed and predicting no change gives 0.70. A change of insulator was 0.69 eV off for electrons, against 0.64, and 0.87 for holes, against 0.92. Without silica, both were about twice as far off as predicting no change. Against internal photoemission, the conduction edges of insulators other than silica lay 0.5 eV too low on silicon, on average, and 0.5 eV too high on germanium. Barriers for holes were 0.7 eV too high on average, and Al₂O₃'s and HfO₂'s on silicon 0.9 to 2.3 eV too high. Nine of the alloy channels weren't compared, SiGe among them. The channel's gap, which the barrier for electrons subtracts, is unchecked, as are the density, the permittivity and the bonds.", "properties": {}}, "caveats": ["The potential feels no long-range field, and it sets where the ions near the interface end up, and so the interface's dipole. Melting eight pairs again in r²SCAN moved their mean barriers by up to 0.7 eV, and the standard errors leave that out.", "A stack has a gap if r²SCAN gives it over 0.3 eV at its one k-point. The others are averaged in, and the mean is unsound if they are the majority.", "By our own rule, a cell is partly crystallised if its cations' strongest Bragg peak is over half a perfect crystal's. Glassy ones have 0.15 to 0.4 of it, and some lie between.", "The hybrid's gaps of these glasses can miss those of real films by about 2 eV either way. Silica's is 9.9 eV against a measured 8.9 (Afanas'ev and Stesmans, 2000)."], "this_stack": {"electron_barrier_ev": 1.427, "hole_barrier_ev": 1.522, "r2scan_gap_at_one_k_point_ev": 1.329}, "mean_of_all_stacks": {"electron_barrier_ev": 1.579, "hole_barrier_ev": 1.369, "percent_with_a_gap": 90.0}, "partly_crystallised": false, "strongest_bragg_peak_of_the_cations": 0.175, "mean_atom_of_the_channel_faces": {"bonds_to_insulator_anions": 2.5, "bonds_to_insulator_cations": 0.625, "bonds_along_the_face": 0.0, "share_with_under_four_bonds": 0.0}, "largest_force_left_ev_angstrom": 0.085, "quench_ps": 13.8, "structure_from_learned_potential": {"lattice_angstrom": [[12.012, 0.0, 0.0], [0.0, 12.012, 0.0], [0.0, 0.0, 31.196]], "sites_fractional": [["In", 0.0512, 0.0497, 0.4858], ["In", 0.2471, 0.2707, 0.5024], ["In", 0.0343, 0.4954, 0.4851], ["In", 0.2635, 0.7571, 0.4687], ["In", 0.515, 0.9947, 0.4733], ["In", 0.7663, 0.2747, 0.4804], ["In", 0.5081, 0.478, 0.4799], ["In", 0.7185, 0.7045, 0.5006], ["P", 0.1375, 0.3664, 0.4346], ["As", 0.3777, 0.1394, 0.4407], ["P", 0.1373, 0.8966, 0.4329], ["As", 0.3881, 0.6161, 0.4285], ["P", 0.6392, 0.3803, 0.4297], ["As", 0.8891, 0.1313, 0.436], ["P", 0.6477, 0.8658, 0.4359], ["As", 0.8836, 0.6309, 0.4429], ["In", 0.0085, 0.2541, 0.3847], ["In", 0.2615, 0.0146, 0.3848], ["In", 0.0078, 0.7573, 0.3878], ["In", 0.245, 0.4997, 0.3841], ["In", 0.5061, 0.2504, 0.386], ["In", 0.7542, 0.0042, 0.3867], ["In", 0.5141, 0.7566, 0.385], ["In", 0.7584, 0.5142, 0.3854], ["P", 0.125, 0.125, 0.3369], ["As", 0.375, 0.375, 0.3369], ["P", 0.125, 0.625, 0.3369], ["As", 0.375, 0.875, 0.3369], ["P", 0.625, 0.125, 0.3369], ["As", 0.875, 0.375, 0.3369], ["P", 0.625, 0.625, 0.3369], ["As", 0.875, 0.875, 0.3369], ["In", 0.004, 0.0, 0.2888], ["In", 0.246, 0.25, 0.2888], ["In", 0.004, 0.5, 0.2888], ["In", 0.246, 0.75, 0.2888], ["In", 0.504, 0.0, 0.2888], ["In", 0.746, 0.25, 0.2888], ["In", 0.504, 0.5, 0.2888], ["In", 0.746, 0.75, 0.2888], ["P", 0.125, 0.375, 0.2406], ["As", 0.375, 0.125, 0.2406], ["P", 0.125, 0.875, 0.2406], ["As", 0.375, 0.625, 0.2406], ["P", 0.625, 0.375, 0.2406], ["As", 0.875, 0.125, 0.2406], ["P", 0.625, 0.875, 0.2406], ["As", 0.875, 0.625, 0.2406], ["In", 0.004, 0.25, 0.1925], ["In", 0.246, 0.0, 0.1925], ["In", 0.004, 0.75, 0.1925], ["In", 0.246, 0.5, 0.1925], ["In", 0.504, 0.25, 0.1925], ["In", 0.746, 0.0, 0.1925], ["In", 0.504, 0.75, 0.1925], ["In", 0.746, 0.5, 0.1925], ["P", 0.125, 0.125, 0.1444], ["As", 0.375, 0.375, 0.1444], ["P", 0.125, 0.625, 0.1444], ["As", 0.375, 0.875, 0.1444], ["P", 0.625, 0.125, 0.1444], ["As", 0.875, 0.375, 0.1444], ["P", 0.625, 0.625, 0.1444], ["As", 0.875, 0.875, 0.1444], ["In", 0.9936, 0.0087, 0.0928], ["In", 0.2434, 0.251, 0.0945], ["In", 0.0107, 0.4968, 0.0984], ["In", 0.2378, 0.758, 0.0951], ["In", 0.508, 0.9934, 0.094], ["In", 0.7503, 0.2422, 0.0959], ["In", 0.5085, 0.4927, 0.0985], ["In", 0.7399, 0.7574, 0.0955], ["P", 0.1275, 0.3838, 0.0442], ["As", 0.3684, 0.1209, 0.0448], ["P", 0.1028, 0.8707, 0.0443], ["As", 0.3743, 0.617, 0.0534], ["P", 0.6203, 0.36, 0.0494], ["As", 0.8693, 0.1348, 0.0378], ["P", 0.6311, 0.8782, 0.0431], ["As", 0.8747, 0.6174, 0.0547], ["In", 0.9645, 0.3119, 0.9991], ["In", 0.2235, 0.0007, 0.0001], ["In", 0.9996, 0.7109, 0.9967], ["In", 0.2562, 0.5116, 0.9966], ["In", 0.5289, 0.2164, 0.9993], ["In", 0.7743, 0.0297, 0.9661], ["In", 0.5313, 0.7064, 0.0097], ["In", 0.7462, 0.4883, 0.0079], ["Sc", 0.9853, 0.2375, 0.5657], ["O", 0.5558, 0.5681, 0.6171], ["Ti", 0.1665, 0.7813, 0.859], ["O", 0.1466, 0.6286, 0.8309], ["O", 0.542, 0.7877, 0.9423], ["N", 0.3412, 0.2345, 0.8891], ["O", 0.7433, 0.9853, 0.5798], ["O", 0.8773, 0.6986, 0.9451], ["Sc", 0.0192, 0.7283, 0.5275], ["Ti", 0.6303, 0.524, 0.5648], ["Ti", 0.4451, 0.206, 0.8254], ["Sc", 0.0578, 0.2651, 0.8283], ["Ti", 0.8688, 0.4693, 0.5698], ["Ti", 0.6978, 0.8059, 0.8466], ["Sc", 0.2597, 0.7702, 0.5878], ["N", 0.4784, 0.1638, 0.7658], ["N", 0.863, 0.426, 0.96], ["Sc", 0.3984, 0.5066, 0.6323], ["Sc", 0.61, 0.0364, 0.7925], ["Ti", 0.5188, 0.757, 0.7871], ["O", 0.9745, 0.5659, 0.5442], ["N", 0.4854, 0.912, 0.53], ["Ti", 0.7083, 0.735, 0.9414], ["N", 0.5893, 0.0695, 0.9664], ["O", 0.1114, 0.0284, 0.6887], ["O", 0.3469, 0.4391, 0.6931], ["O", 0.4431, 0.3526, 0.611], ["O", 0.29, 0.402, 0.9461], ["Sc", 0.1883, 0.2874, 0.9191], ["Ti", 0.0995, 0.6814, 0.7766], ["N", 0.9997, 0.4181, 0.8014], ["O", 0.711, 0.6664, 0.8903], ["Sc", 0.4502, 0.7961, 0.6695], ["Sc", 0.7029, 0.305, 0.641], ["O", 0.7577, 0.88, 0.9274], ["Ti", 0.2471, 0.751, 0.943], ["O", 0.8603, 0.6351, 0.6362], ["O", 0.3702, 0.6477, 0.9506], ["Ti", 0.9406, 0.1936, 0.6628], ["N", 0.0293, 0.7491, 0.6744], ["N", 0.1275, 0.1578, 0.5324], ["Sc", 0.0341, 0.0802, 0.9204], ["O", 0.1339, 0.1461, 0.8678], ["Ti", 0.265, 0.9668, 0.6838], ["O", 0.0109, 0.4909, 0.7087], ["Ti", 0.7414, 0.1347, 0.569], ["Ti", 0.0572, 0.5013, 0.8454], ["Ti", 0.9068, 0.9411, 0.5649], ["Ti", 0.9573, 0.7509, 0.6183], ["Ti", 0.6877, 0.8636, 0.6157], ["O", 0.2804, 0.0594, 0.6344], ["O", 0.4615, 0.3622, 0.8378], ["O", 0.831, 0.2964, 0.6899], ["Sc", 0.4982, 0.2817, 0.5574], ["Ti", 0.1401, 0.1556, 0.7255], ["Ti", 0.9124, 0.8126, 0.7899], ["O", 0.4289, 0.8022, 0.6013], ["O", 0.6727, 0.1633, 0.5177], ["Ti", 0.7072, 0.5961, 0.6479], ["N", 0.5599, 0.6263, 0.5194], ["Ti", 0.5067, 0.5073, 0.8174], ["Ti", 0.1417, 0.4582, 0.5985], ["Ti", 0.5473, 0.056, 0.6832], ["O", 0.7558, 0.4159, 0.8824], ["O", 0.5716, 0.1445, 0.8461], ["O", 0.0847, 0.1529, 0.7814], ["N", 0.5093, 0.7336, 0.7299], ["O", 0.8965, 0.0989, 0.5458], ["O", 0.151, 0.5448, 0.6499], ["O", 0.996, 0.4004, 0.6], ["Sc", 0.1438, 0.0409, 0.5911], ["Sc", 0.4442, 0.3092, 0.72], ["Ti", 0.718, 0.2549, 0.7306], ["N", 0.7732, 0.3788, 0.7654], ["Ti", 0.4931, 0.7671, 0.5474], ["N", 0.348, 0.0794, 0.8253], ["Sc", 0.1714, 0.3996, 0.6896], ["O", 0.2533, 0.9253, 0.5676], ["Ti", 0.1837, 0.6867, 0.6783], ["Sc", 0.9212, 0.6259, 0.7023], ["Sc", 0.8325, 0.0758, 0.8447], ["N", 0.105, 0.7895, 0.9118], ["O", 0.767, 0.5682, 0.5418], ["O", 0.1479, 0.6384, 0.4961], ["N", 0.9284, 0.5418, 0.873], ["O", 0.6541, 0.9577, 0.7319], ["O", 0.5417, 0.3001, 0.9375], ["O", 0.9094, 0.9877, 0.7885], ["O", 0.4732, 0.545, 0.8807], ["Ti", 0.8265, 0.5368, 0.9147], ["N", 0.7323, 0.5891, 0.7067], ["O", 0.466, 0.9141, 0.792], ["Sc", 0.2875, 0.5367, 0.5251], ["O", 0.8509, 0.8543, 0.7298], ["Sc", 0.9271, 0.8459, 0.9083], ["O", 0.4233, 0.6362, 0.7998], ["O", 0.2163, 0.9313, 0.8512], ["O", 0.1571, 0.6486, 0.9774], ["O", 0.318, 0.8696, 0.9712], ["O", 0.3678, 0.6458, 0.6696], ["O", 0.5634, 0.9628, 0.6355], ["O", 0.881, 0.7809, 0.5616], ["Sc", 0.8103, 0.463, 0.8238], ["O", 0.3955, 0.1526, 0.5729], ["O", 0.872, 0.3493, 0.5304], ["N", 0.7423, 0.4608, 0.6124], ["O", 0.1945, 0.0916, 0.9433], ["O", 0.9716, 0.9943, 0.8683], ["Sc", 0.3427, 0.2231, 0.6295], ["N", 0.7797, 0.1439, 0.91], ["O", 0.3383, 0.7163, 0.5306], ["O", 0.7451, 0.1287, 0.7762], ["O", 0.4596, 0.1822, 0.6731], ["O", 0.4841, 0.4591, 0.7581], ["N", 0.6791, 0.7703, 0.791], ["O", 0.2623, 0.2448, 0.7155], ["O", 0.907, 0.2308, 0.8477], ["O", 0.0164, 0.246, 0.9373], ["O", 0.9513, 0.967, 0.954], ["O", 0.2846, 0.5574, 0.5874], ["Ti", 0.8116, 0.0107, 0.7391], ["O", 0.0464, 0.1658, 0.619], ["N", 0.9473, 0.6696, 0.7679], ["Sc", 0.6103, 0.1611, 0.9098], ["O", 0.8367, 0.2207, 0.6113], ["N", 0.6641, 0.6221, 0.9794], ["N", 0.6144, 0.3509, 0.7065], ["Ti", 0.6576, 0.4782, 0.7451], ["Sc", 0.4072, 0.9845, 0.5826], ["O", 0.128, 0.3811, 0.8718], ["N", 0.2556, 0.8275, 0.6602], ["O", 0.2359, 0.0159, 0.7486], ["O", 0.6117, 0.3961, 0.537], ["O", 0.8266, 0.8538, 0.6405], ["N", 0.4187, 0.9652, 0.7054], ["Ti", 0.3808, 0.0325, 0.7631], ["Sc", 0.3909, 0.9026, 0.8525], ["N", 0.0068, 0.933, 0.6089], ["N", 0.0466, 0.2653, 0.7019], ["O", 0.6265, 0.2075, 0.5979], ["N", 0.2108, 0.6467, 0.7344], ["O", 0.8585, 0.7994, 0.8469], ["Sc", 0.4283, 0.3842, 0.9048], ["O", 0.6349, 0.7546, 0.6575], ["O", 0.6744, 0.1411, 0.6895], ["Sc", 0.9773, 0.926, 0.6758], ["O", 0.0921, 0.7251, 0.5858], ["Sc", 0.9392, 0.3715, 0.7379], ["O", 0.2107, 0.3455, 0.6274], ["Sc", 0.3834, 0.5931, 0.7321], ["Sc", 0.6857, 0.7786, 0.7214], ["Ti", 0.4519, 0.6864, 0.9009], ["O", 0.0047, 0.9042, 0.5194], ["Sc", 0.8582, 0.2914, 0.9063], ["O", 0.4109, 0.9983, 0.9037], ["Sc", 0.0858, 0.0007, 0.8155], ["N", 0.6512, 0.5309, 0.8054], ["N", 0.0719, 0.8253, 0.8012], ["Ti", 0.286, 0.097, 0.8813], ["N", 0.3825, 0.3874, 0.516], ["O", 0.6525, 0.7759, 0.5706], ["Sc", 0.4794, 0.9393, 0.9566], ["N", 0.3156, 0.755, 0.8835], ["N", 0.8927, 0.0702, 0.6954], ["O", 0.1573, 0.428, 0.5385], ["O", 0.6983, 0.9633, 0.8401], ["O", 0.5297, 0.7878, 0.8576]]}, "structure_after_r2scan": {"lattice_angstrom": [[12.012, 0.0, 0.0], [0.0, 12.012, 0.0], [0.0, 0.0, 31.196]], "sites_fractional": [["In", 0.0427, 0.0461, 0.4838], ["In", 0.2348, 0.2696, 0.5011], ["In", 0.0219, 0.4981, 0.4808], ["In", 0.2529, 0.7583, 0.469], ["In", 0.5355, 0.0135, 0.4803], ["In", 0.7484, 0.2704, 0.4796], ["In", 0.4959, 0.4825, 0.4785], ["In", 0.7149, 0.7157, 0.5078], ["P", 0.1307, 0.3653, 0.4339], ["As", 0.3789, 0.1371, 0.4428], ["P", 0.1324, 0.8976, 0.4315], ["As", 0.3799, 0.6219, 0.4277], ["P", 0.6297, 0.3825, 0.429], ["As", 0.8803, 0.1324, 0.4361], ["P", 0.6475, 0.8675, 0.4394], ["As", 0.8724, 0.6347, 0.4423], ["In", 0.0042, 0.2506, 0.3847], ["In", 0.2637, 0.0149, 0.3858], ["In", 0.0034, 0.754, 0.3883], ["In", 0.2425, 0.4975, 0.3844], ["In", 0.5018, 0.2473, 0.3865], ["In", 0.7519, 0.0009, 0.3876], ["In", 0.5152, 0.7592, 0.3868], ["In", 0.7563, 0.5124, 0.3857], ["P", 0.125, 0.125, 0.3369], ["As", 0.375, 0.375, 0.3369], ["P", 0.125, 0.625, 0.3369], ["As", 0.375, 0.875, 0.3369], ["P", 0.625, 0.125, 0.3369], ["As", 0.875, 0.375, 0.3369], ["P", 0.625, 0.625, 0.3369], ["As", 0.875, 0.875, 0.3369], ["In", 0.004, 0.0, 0.2888], ["In", 0.246, 0.25, 0.2888], ["In", 0.004, 0.5, 0.2888], ["In", 0.246, 0.75, 0.2888], ["In", 0.504, 0.0, 0.2888], ["In", 0.746, 0.25, 0.2888], ["In", 0.504, 0.5, 0.2888], ["In", 0.746, 0.75, 0.2888], ["P", 0.125, 0.375, 0.2406], ["As", 0.375, 0.125, 0.2406], ["P", 0.125, 0.875, 0.2406], ["As", 0.375, 0.625, 0.2406], ["P", 0.625, 0.375, 0.2406], ["As", 0.875, 0.125, 0.2406], ["P", 0.625, 0.875, 0.2406], ["As", 0.875, 0.625, 0.2406], ["In", 0.004, 0.25, 0.1925], ["In", 0.246, 0.0, 0.1925], ["In", 0.004, 0.75, 0.1925], ["In", 0.246, 0.5, 0.1925], ["In", 0.504, 0.25, 0.1925], ["In", 0.746, 0.0, 0.1925], ["In", 0.504, 0.75, 0.1925], ["In", 0.746, 0.5, 0.1925], ["P", 0.125, 0.125, 0.1444], ["As", 0.375, 0.375, 0.1444], ["P", 0.125, 0.625, 0.1444], ["As", 0.375, 0.875, 0.1444], ["P", 0.625, 0.125, 0.1444], ["As", 0.875, 0.375, 0.1444], ["P", 0.625, 0.625, 0.1444], ["As", 0.875, 0.875, 0.1444], ["In", 0.9909, 0.0103, 0.0926], ["In", 0.2419, 0.2513, 0.0942], ["In", 0.0106, 0.4974, 0.0976], ["In", 0.2365, 0.7577, 0.0947], ["In", 0.508, 0.994, 0.0935], ["In", 0.7491, 0.2427, 0.0955], ["In", 0.5055, 0.4946, 0.0978], ["In", 0.7408, 0.7564, 0.0957], ["P", 0.1242, 0.382, 0.0429], ["As", 0.3632, 0.1174, 0.0445], ["P", 0.0964, 0.8683, 0.0447], ["As", 0.3679, 0.615, 0.0519], ["P", 0.6144, 0.3572, 0.0491], ["As", 0.8625, 0.1316, 0.0367], ["P", 0.6342, 0.8792, 0.0426], ["As", 0.873, 0.6172, 0.054], ["In", 0.9563, 0.3114, 0.9991], ["In", 0.2158, 0.9983, 0.0004], ["In", 0.9886, 0.7158, 0.9946], ["In", 0.2502, 0.5096, 0.9938], ["In", 0.5222, 0.2115, 0.9989], ["In", 0.7558, 0.0207, 0.9661], ["In", 0.5285, 0.7081, 0.0119], ["In", 0.7415, 0.4874, 0.0091], ["Sc", 0.9697, 0.2348, 0.5639], ["O", 0.5409, 0.567, 0.6169], ["Ti", 0.151, 0.7791, 0.8601], ["O", 0.1262, 0.6272, 0.8312], ["O", 0.5256, 0.7778, 0.9433], ["N", 0.3237, 0.2306, 0.8862], ["O", 0.7263, 0.9815, 0.5779], ["O", 0.8637, 0.6992, 0.9442], ["Sc", 0.0037, 0.7246, 0.5249], ["Ti", 0.6125, 0.5224, 0.5635], ["Ti", 0.4281, 0.1993, 0.824], ["Sc", 0.0339, 0.2624, 0.8283], ["Ti", 0.8524, 0.4651, 0.5681], ["Ti", 0.6825, 0.802, 0.8474], ["Sc", 0.2424, 0.7691, 0.5869], ["N", 0.4597, 0.1573, 0.7643], ["N", 0.8514, 0.4222, 0.9596], ["Sc", 0.3824, 0.5062, 0.6321], ["Sc", 0.5935, 0.0265, 0.7914], ["Ti", 0.5019, 0.7517, 0.7876], ["O", 0.9572, 0.5607, 0.5403], ["N", 0.4746, 0.9111, 0.5296], ["Ti", 0.6973, 0.7283, 0.9413], ["N", 0.5736, 0.0593, 0.9671], ["O", 0.094, 0.0288, 0.6866], ["O", 0.3324, 0.4367, 0.6919], ["O", 0.426, 0.3528, 0.6089], ["O", 0.2753, 0.3969, 0.9435], ["Sc", 0.1705, 0.2846, 0.9169], ["Ti", 0.0861, 0.6841, 0.7768], ["N", 0.9852, 0.4128, 0.7985], ["O", 0.6959, 0.6588, 0.8905], ["Sc", 0.4336, 0.7945, 0.6694], ["Sc", 0.6855, 0.2959, 0.6392], ["O", 0.7368, 0.8748, 0.9238], ["Ti", 0.2315, 0.7455, 0.9436], ["O", 0.8419, 0.634, 0.6344], ["O", 0.3505, 0.6395, 0.9489], ["Ti", 0.9238, 0.1871, 0.6613], ["N", 0.0132, 0.7446, 0.6711], ["N", 0.113, 0.1564, 0.531], ["Sc", 0.0195, 0.0745, 0.9221], ["O", 0.1149, 0.1453, 0.8684], ["Ti", 0.2473, 0.9664, 0.682], ["O", 0.9946, 0.4888, 0.7061], ["Ti", 0.7269, 0.1282, 0.5665], ["Ti", 0.0373, 0.4978, 0.843], ["Ti", 0.8911, 0.9366, 0.5622], ["Ti", 0.9427, 0.7475, 0.6172], ["Ti", 0.6699, 0.8627, 0.6166], ["O", 0.2648, 0.0577, 0.6323], ["O", 0.448, 0.3548, 0.8367], ["O", 0.8154, 0.2895, 0.6876], ["Sc", 0.4796, 0.2842, 0.5551], ["Ti", 0.1223, 0.1546, 0.7259], ["Ti", 0.8955, 0.8104, 0.7893], ["O", 0.4112, 0.8016, 0.6009], ["O", 0.6531, 0.1444, 0.5121], ["Ti", 0.6927, 0.5895, 0.6466], ["N", 0.5473, 0.6273, 0.52], ["Ti", 0.4933, 0.4982, 0.8169], ["Ti", 0.1275, 0.4558, 0.5971], ["Ti", 0.5275, 0.0551, 0.6818], ["O", 0.7326, 0.4076, 0.8855], ["O", 0.5541, 0.1365, 0.8442], ["O", 0.0632, 0.1502, 0.7815], ["N", 0.4925, 0.73, 0.7301], ["O", 0.8795, 0.0952, 0.5438], ["O", 0.1405, 0.5419, 0.649], ["O", 0.981, 0.3981, 0.5977], ["Sc", 0.1274, 0.0378, 0.5892], ["Sc", 0.4268, 0.3075, 0.7194], ["Ti", 0.7025, 0.2485, 0.7286], ["N", 0.76, 0.3688, 0.7631], ["Ti", 0.4771, 0.7662, 0.5471], ["N", 0.3302, 0.0716, 0.8243], ["Sc", 0.1555, 0.3946, 0.6884], ["O", 0.2372, 0.9233, 0.5657], ["Ti", 0.1725, 0.6832, 0.6778], ["Sc", 0.905, 0.6246, 0.7015], ["Sc", 0.8108, 0.0772, 0.8457], ["N", 0.0881, 0.7869, 0.9124], ["O", 0.7511, 0.5664, 0.542], ["O", 0.1359, 0.638, 0.4941], ["N", 0.9037, 0.5289, 0.8697], ["O", 0.6382, 0.954, 0.7298], ["O", 0.526, 0.2877, 0.9361], ["O", 0.892, 0.9831, 0.7884], ["O", 0.4582, 0.5392, 0.88], ["Ti", 0.8057, 0.5276, 0.9132], ["N", 0.7171, 0.5827, 0.706], ["O", 0.4491, 0.9083, 0.7913], ["Sc", 0.2728, 0.5359, 0.524], ["O", 0.8342, 0.8479, 0.7291], ["Sc", 0.9087, 0.8432, 0.9073], ["O", 0.409, 0.6301, 0.7993], ["O", 0.1969, 0.9297, 0.8524], ["O", 0.1435, 0.6447, 0.9775], ["O", 0.3045, 0.8642, 0.971], ["O", 0.3487, 0.6459, 0.6696], ["O", 0.5437, 0.9657, 0.6335], ["O", 0.8585, 0.7789, 0.5551], ["Sc", 0.7957, 0.4305, 0.8251], ["O", 0.3791, 0.1525, 0.5702], ["O", 0.8498, 0.3411, 0.5305], ["N", 0.7271, 0.4558, 0.6119], ["O", 0.1804, 0.084, 0.943], ["O", 0.9513, 0.9967, 0.8688], ["Sc", 0.3265, 0.222, 0.6265], ["N", 0.7597, 0.1357, 0.9094], ["O", 0.3236, 0.717, 0.53], ["O", 0.7258, 0.1231, 0.7738], ["O", 0.4398, 0.182, 0.6715], ["O", 0.4692, 0.4556, 0.7573], ["N", 0.6619, 0.7689, 0.7913], ["O", 0.2421, 0.249, 0.7183], ["O", 0.8762, 0.2422, 0.8468], ["O", 0.0004, 0.2405, 0.9369], ["O", 0.9312, 0.9603, 0.9543], ["O", 0.2715, 0.5566, 0.5864], ["Ti", 0.7958, 0.0046, 0.7383], ["O", 0.0285, 0.1615, 0.6167], ["N", 0.9365, 0.6693, 0.7666], ["Sc", 0.5867, 0.1463, 0.9089], ["O", 0.8184, 0.2121, 0.61], ["N", 0.6559, 0.619, 0.9806], ["N", 0.5978, 0.3463, 0.7059], ["Ti", 0.6451, 0.4707, 0.7448], ["Sc", 0.3914, 0.9834, 0.5813], ["O", 0.1075, 0.3787, 0.87], ["N", 0.2359, 0.8273, 0.6583], ["O", 0.2187, 0.0169, 0.7458], ["O", 0.5974, 0.3941, 0.535], ["O", 0.8122, 0.8505, 0.6377], ["N", 0.4013, 0.961, 0.704], ["Ti", 0.3632, 0.0271, 0.7621], ["Sc", 0.3743, 0.8992, 0.8521], ["N", 0.9904, 0.9271, 0.6066], ["N", 0.0305, 0.2612, 0.6992], ["O", 0.6115, 0.2069, 0.5924], ["N", 0.1981, 0.6505, 0.7342], ["O", 0.8431, 0.795, 0.8463], ["Sc", 0.4137, 0.3761, 0.9035], ["O", 0.6164, 0.7568, 0.6583], ["O", 0.6552, 0.1399, 0.6854], ["Sc", 0.9632, 0.9234, 0.6738], ["O", 0.0741, 0.7202, 0.5827], ["Sc", 0.9234, 0.3674, 0.7349], ["O", 0.1941, 0.341, 0.626], ["Sc", 0.3693, 0.5908, 0.7325], ["Sc", 0.6678, 0.7753, 0.7216], ["Ti", 0.4359, 0.6798, 0.9006], ["O", 0.9937, 0.903, 0.518], ["Sc", 0.8367, 0.2854, 0.9096], ["O", 0.3997, 0.9968, 0.9028], ["Sc", 0.0647, 0.999, 0.8166], ["N", 0.6393, 0.5144, 0.8058], ["N", 0.0561, 0.8264, 0.801], ["Ti", 0.2679, 0.0928, 0.8801], ["N", 0.3689, 0.3889, 0.5137], ["O", 0.6355, 0.7739, 0.5721], ["Sc", 0.4627, 0.9308, 0.9555], ["N", 0.2993, 0.7518, 0.8834], ["N", 0.8738, 0.064, 0.694], ["O", 0.1444, 0.4276, 0.5376], ["O", 0.6834, 0.9601, 0.8397], ["O", 0.5133, 0.7843, 0.858]]}, "definitions": "The barrier for holes is the channel's valence edge less the insulator's, and that for electrons is the insulator's conduction edge less the channel's. By our own rule, the glass's valence edge passes over one filled level for every 20 anions, which in oxides usually puts it 0.2 to 0.7 eV under the highest, and with nitrogen can put it further. Its conduction edge passes over up to as many empty levels that are spread over fewer than ten atoms.", "run_times": ["r²SCAN and HSE06 on the channel's crystal in our DFT code (8 atoms): 118 s on 16 vCPUs (AMD EPYC).", "melt, quench and vibrations of the glass with PET-MAD, 6 runs (106 atoms): 1,530 to 4,937 s each on 4 vCPUs (AMD EPYC).", "r²SCAN relaxation of the glass in our DFT code, 6 runs (106 atoms): 172 to 680 s each on 16 vCPUs (AMD EPYC, Intel Xeon).", "levels of the glass in our DFT code, once with HSE06 and twice with dielectric-dependent PBE0, 6 runs (106 atoms): 257 to 718 s each on 16 vCPUs (AMD EPYC, Intel Xeon).", "melt and quench of the insulator on the channel with PET-MAD, 10 runs (255 atoms): 918 to 1,456 s each on 16 vCPUs (AMD EPYC).", "r²SCAN relaxation of the stack in our DFT code, 10 runs (255 atoms): 336 to 811 s each on 16 vCPUs (AMD EPYC, Intel Xeon)."]}